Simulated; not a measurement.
{"formula": "Na2MgRh2O6", "space_group": "C2/m", "property": "altermagnetism and spin splitting", "method": {"name": "r²SCAN", "program": "dft", "known_error": "Its classing of a given order agreed with a second analysis for all 137 antiferromagnets in our tests, so it is as sure as the calculated order and structure."}, "notes": ["These values belong to the calculated collinear order, which may well not be the real one, and another order would have others.", "The remaining notes are on the crystal's structure and ground state.", "Without a U, r²SCAN can turn an insulating oxide or halide with moments into a metal.", "r²SCAN can give a metal moments that are too large, or that the real one lacks, and can choose the wrong order."], "caution": "The crystal's structure or ground state is in some doubt; see the notes after the results.", "values": {"is_altermagnet": false, "largest_spin_moment_within_a_sphere_μB": 0.55}, "structure": {"cell": {"a": 5.241, "b": 8.89, "c": 5.668, "beta": 106.89}, "sites": [["Na", "4g", 0, 0.1694, 0], ["Mg", "2c", 0, 0, 0.5], ["Rh", "4h", 0, 0.3403, 0.5], ["O", "4i", 0.2672, 0, 0.2936], ["O", "8j", 0.2276, 0.1749, 0.6903]], "relaxed_in": "r²SCAN", "starting_structure": "a calculated one from the Alexandria database"}, "ground_state": {"method": "r²SCAN", "program": "dft", "energy_above_hull_meV_per_atom": 16, "magnetic_order": "antiferromagnetic", "kind_of_order_is_decided_in_this_method": false}, "notes_on_the_results": {"notes": ["In the calculated order, spins are parallel out to 5.24 Å, and opposed in all of the Rh–Rh pairs at 5.67 Å and in all at 5.74 Å. The real crystal's pattern can be another.", "It isn't an altermagnet, since a translation takes one spin's atoms to the other's, which makes the two spins' bands the same at every k-point. None of the orders that were searched is one.", "The remaining notes are on the crystal's structure and ground state.", "The magnetic order is undecided, since the lowest states are too close to rank with confidence.", "The ground state leaves out spin–orbit coupling, which is strong on Rh, and can change or remove the moments, and with them the order and any gap."]}}